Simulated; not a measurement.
{"formula": "SrFeF4", "space_group": "C2/c", "property": "orbital make-up of the electronic states", "method": {"name": "r²SCAN+U (U = 2.5 eV on Fe), with Löwdin's projections of the states", "program": "our DFT code", "known_error": "In our tests on eleven compounds of Cr to Ni, VASP's U, which acts on other orbitals than our DFT code's, gave the d states 1 to 9 points more of the valence edge, in one made the lowest empty state another band's, and moved the d states' centre up by up to 0.4 eV and the anion's p down by up to 0.6 in the five where those were compared, while another choice of orbitals often changes a share by 10 to 60% of itself."}, "notes": ["Our DFT code projects the states on free atoms' orbitals, made orthogonal by Löwdin's method, and our own script averages over energy, so counts and shares are approximate.", "A shell's centre is the mean energy of the middle 80% of its filled states, over all its element's atoms, and its marks are the means around their 10% and 90% points. Its count includes its share of the bonds, so a formally empty shell has one too.", "What a shell has below the lowest energy that is counted, as in the 2s bands of N, O and F, is left out, so its count can be short.", "Energies are from the valence-band top, and states are counted down to −12 eV. A shell may have gaps between its marks, so its centre is a mean and needn't be a level. Weight in a distant band can pull a mark far out, and the centre too.", "The U lowers the filled states of the shell that it acts on and raises the empty ones, so these figures depend on its size.", "The shares of the highest filled and the lowest empty state are means over any states that are degenerate with them. Those within 0.3 eV can differ, since a flatter band nearby can outweigh that state.", "The rest of the states lies in shells that aren't named, such as most elements' outer s, or in no orbital, as between the atoms. At the lowest empty state it is so large that the named shells are a poor description. Most metals' empty p shells aren't projected on, so their neighbours' counts and shares take in part of that weight.", "The empty d shell of Sr is projected on for the shares, and not for the counts.", "The d shell of Sr is wide enough to take in part of the neighbours' states, so its weight in the filled states can be too high.", "The remaining notes are on the crystal's structure and ground state.", "In our tests on five chlorides and bromides, the gap in r²SCAN with a U was up to 1.5 eV too narrow. We have tested no fluoride, whose gap may be several eV too narrow.", "r²SCAN+U can choose the wrong magnetic order, or give one to a crystal that really has none.", "With a U, an order of the d orbitals can distort a crystal far more than it really does."], "caution": "The crystal's structure or ground state is in some doubt; see the notes after the results.", "structure": {"cell": {"a": 7.277, "b": 11.537, "c": 5.376, "beta": 130.06}, "sites": [["Sr", "4e", 0, 0.1337, 0.25], ["Fe", "4e", 0, 0.5908, 0.25], ["F", "8f", 0.1381, 0.2926, 0.6337], ["F", "8f", 0.235, 0.472, 0.2185]], "relaxed_in": "r²SCAN+U (U = 2.5 eV on Fe)", "starting_structure": "a calculated one from the Alexandria database"}, "values": {"filled_shells": {"Fe 3d": {"electrons_per_atom": 6.1, "centre_eV": -3.4, "lower_mark_eV": -6.4, "upper_mark_eV": -0.4}, "F 2p": {"electrons_per_atom": 5.8, "centre_eV": -4.89, "lower_mark_eV": -6.3, "upper_mark_eV": -3.5}}, "shares_within_0.3_eV_of_the_valence_band_top_percent": {"Fe 3d": 93, "F 2p": 6, "the rest": 1}, "shares_within_0.3_eV_of_the_conduction_band_bottom_percent": {"Fe 3d": 91, "F 2p": 3, "Sr 4d": 1, "the rest": 5}, "shares_of_the_highest_filled_state_percent": {"Fe 3d": 92, "F 2p": 7}, "shares_of_the_lowest_empty_state_percent": {"F 2p": 2, "Sr 4d": 2, "the rest": 96}, "other_spins_edge_below_the_valence_band_top_eV": 1.88, "other_spins_edge_above_the_conduction_band_bottom_eV": 0.03, "top_and_bottom_have_opposite_spins": true}, "ground_state": {"method": "r²SCAN+U", "program": "our DFT code", "energy_above_hull_meV_per_atom": 30, "magnetic_order": "ferromagnetic", "kind_of_order_is_decided_in_this_method": false}, "notes_on_the_results": {"notes": ["The remaining notes are on the crystal's structure and ground state.", "The crystal's relaxation began in space group I4_1/a with 12 atoms in the primitive cell, and didn't keep that symmetry.", "The magnetic order is undecided, since the lowest states are too close to rank with confidence.", "The gap depends on the order: in r²SCAN+U and on the same k-points, another state, with opposed spins and no net moment, has a gap that is 0.07 eV wider.", "The electrons with a U may settle in several states, and this is the lowest that a search found in this cell."]}, "run_times": {"this_property": ["Our DFT code, r²SCAN+U single point with density of states, 2 runs (12 atoms, 5×5×5 k-mesh, 12×12×12 k-mesh for the density of states, spin-polarised): 57 to 60 s each on 16 vCPUs (AMD EPYC).", "Of these, the runs added for the analysis of the shells (methods run: r²SCAN+U) used 16 vCPU-minutes.", "Of these, the runs added for the analysis of the band edges (methods run: r²SCAN+U) used 15 vCPU-minutes.", "A calculation may also rest on runs that weren't added for it."]}}